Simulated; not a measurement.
{"formula": "Mg2Co2P", "space_group": "P4/mbm", "property": "magnetocrystalline anisotropy and orbital moments", "method": {"name": "r²SCAN with spin–orbit coupling, in the projected form, by second variation, summed by tetrahedra, without the spins' canting", "program": "dft", "known_error": "On 20 ferromagnetic metals in our tests, given their measured structures and orders, it had the measured easy direction for 16 and the anisotropy constant within a factor of two for 10, but another order can reverse its sign. r²SCAN has no unique form for spins that can tilt. On 60 random magnets with small cells, in the DFT code but with smearing, older PAW data and coarser k-meshes, the spin–orbit part in its multicollinear form, which we trust less, differed from the projected form's by a median of 21%, and had the other sign for 6."}, "notes": ["The anisotropy is for 0 K, and includes the dipolar energy. We haven't tested the orbital moments against measurements.", "The remaining notes are on the crystal's structure and ground state.", "r²SCAN puts the magnetic metals Cr, Fe and Co too low in energy beside many of their compounds, so one that has been made can seem unstable, most of all where that element is among its competing phases.", "r²SCAN can give a metal moments that are too large, or that the real one lacks, and can choose the wrong order."], "structure": {"cell": {"a": 5.761, "c": 4.198}, "sites": [["Mg", "4g", 0.1688, 0.6688, 0], ["Co", "4h", 0.3559, 0.8559, 0.5], ["P", "2b", 0, 0, 0.5]], "relaxed_in": "r²SCAN", "starting_structure": "a calculated one from the Alexandria database"}, "values": {"anisotropy_constant_MJ_per_m3": -0.42, "anisotropy_energy_meV_per_magnetic_atom": -0.091, "easy_plane_at_right_angles_to": "c", "direction_is_clear_of_the_k_point_error": true, "orbital_moments_μB": {"spins along c": {"Co": 0.029, "P": 0.006}, "spins along a": {"Co": 0.05, "P": 0.003}}}, "ground_state": {"method": "r²SCAN", "program": "dft", "energy_above_hull_meV_per_atom": 208, "magnetic_order": "antiferromagnetic"}, "notes_on_the_results": {"notes": ["In the calculated order, spins are parallel out to 3.13 Å, and opposed in all of the Co–Co pairs at 4.20 Å and in none at 4.42 Å. The real crystal's pattern can be another.", "Spin–orbit coupling is added to the collinear state by second variation. In r²SCAN the spin moments within atomic spheres are Co ±1.15, P ±0.03 μB.", "The spins lie in the plane at right angles to c. Along c they cost 0.091 meV per magnetic atom more, so K = −0.42 MJ/m³, to within about 0.02 from the k-points and how they are summed.", "In meV per magnetic atom, the energy along a less that along c is made of −0.079 from spin–orbit coupling in second variation with smearing, +0.008 from removing the smearing and −0.020 from the dipolar fields between the atoms (without a sample's shape). Half the change in each element's spin–orbit energy is Mg +0.001, Co −0.068, P −0.013. That splits what two elements cause together equally between them, and would add up to the first part if second order were exact.", "Orbital moments are means over a site's atoms, projected on orthogonalised (Löwdin) atomic orbitals, in second variation, and positive where parallel to the atom's spin.", "The dipolar part is summed over the spin density of the run without spin–orbit coupling. It leaves out each atom's field on itself, taking an atom to be all the points that lie nearest to it. With touching spheres as the atoms, it would be −0.021 meV per magnetic atom, in place of −0.020.", "In its projected form, r²SCAN sees the spin density only along the direction that is being tested, so a tilt of the spins away from that direction has no exchange field. Symmetry lets the spins cant when they lie along some of these directions. The projected form leaves out the energy of that canting, which can exceed the whole anisotropy, and reverse its sign.", "The finest k-mesh has 1,960 points. The directions' energies are summed on it by tetrahedra, which have no smearing but converge more slowly with the k-mesh. The density, the spin and orbital moments and the elements' shares have a Gaussian smearing of 0.1 eV. The PAW data and the cutoff, of 561 eV, are the defaults of the DFT code."]}, "run_times": {"this_property": ["r²SCAN single point (20 atoms, 245 k-points, spin-polarised): 18 s on 8 vCPUs (Intel Xeon).", "NumPy and SciPy, dipolar sum over the spin density: 6 s on 8 vCPUs (Intel Xeon).", "r²SCAN single point with force-theorem magnetic anisotropy, continued from the converged state (20 atoms, 245 k-points, 1,960-point k-mesh for the non-self-consistent bands, spin-polarised): 4.5 min on 8 vCPUs (Intel Xeon).", "Together these used 39 vCPU-minutes."]}}